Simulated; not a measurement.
{"formula": "Y2(CN2)3", "space_group": "C2/m", "property": "surface energy and band edges", "of": {"face": "(0 1 0)", "termination": "Y2C3N6, with Y2C3N6 at 1.89 Å beneath it as cut"}, "method": {"name": "r²SCAN on a slab, with HSE06 for the band edges that are marked so", "program": "dft", "known_error": "In our tests on ten faces, ionisation energies were on average 0.4 eV off in HSE06 and 0.8 in r²SCAN, and up to 1.1 and 1.7 too low (MgO), and seven faces' affinities 0.3 and 0.4 eV off on average, and up to 0.9 and 1.2; the surface energy is untested."}, "notes": ["The band edges are the crystal's own, and leave out the face's states in the gap.", "The cut breaks 10.8 Y–N (2.43 to 2.44 Å) bonds per nm², for the two new faces together.", "The slab is bare and stoichiometric. A learned potential (PET-OMat) chose its cut and starting positions, from which r²SCAN relaxed it, with its middle held. A reconstruction may have been missed.", "The remaining notes are on the crystal's structure and ground state.", "The gap in r²SCAN is typically 20 to 30% too narrow, by our tests."], "structure": {"cell": {"a": 14.299, "b": 3.779, "c": 5.219, "beta": 95.94}, "sites": [["Y", "4i", 0.1342, 0, 0.5704], ["C", "2a", 0, 0, 0], ["C", "4i", 0.3284, 0, 0.9057], ["N", "4i", 0.0119, 0, 0.2354], ["N", "4i", 0.31, 0, 0.6682], ["N", "4i", 0.3434, 0, 0.1376]], "relaxed_in": "r²SCAN", "starting_structure": "a calculated one from the Materials Cloud three-dimensional crystals database, as copied in the data set Massive Atomic Diversity", "slab": {"atoms": 99, "thickness_A": 17.0, "surface_cell": {"a": 5.22, "b": 14.3, "gamma": 95.9}}}, "values": {"surface_energy_J_per_m2": 0.83, "ionisation_energy_eV": 5.52, "electron_affinity_eV": 2.74, "ionisation_energy_hse06_eV": 6.01, "electron_affinity_hse06_eV": 2.44, "gap_at_face_eV": 2.28, "filled_surface_states_above_valence_top_eV": 0.33, "empty_surface_states_below_conduction_bottom_eV": 0.17, "tensile_surface_stress_averaged_over_directions_N_per_m": 0.0, "outer_atoms_move_out_from_slab_middle_A": {"C": {"least": -0.05, "greatest": 0.4}, "Y": -0.18, "N": {"least": -0.15, "greatest": 0.41}}}, "ground_state": {"method": "r²SCAN", "program": "dft", "energy_above_hull_meV_per_atom": 0, "magnetic_order": "none"}, "run_times": {"this_property": ["The learned potential PET-OMat, first guess at the structure, which DFT may not use (11 atoms): 13 s on 4 vCPUs (AMD EPYC).", "The learned potential PET-OMat, screening and relaxations of candidate slabs, 3 runs (at most 128 atoms): from 78 s (1 face) to 8.4 min (14 faces) on 16 vCPUs (AMD EPYC), summing to 11 min.", "r²SCAN relaxation in a fixed cell, 6 runs (cell with vacuum): from 12 s (22 atoms, 20 k-points, 4 steps) to 5.3 min (99 atoms, 8 k-points, 10 steps) on 16 vCPUs (AMD EPYC), summing to 9.4 min.", "r²SCAN single point, 7 runs: from 6 s (11 atoms, 84 k-points) to 66 s (66 atoms, 3 k-points, cell with vacuum) on 4 vCPUs (AMD EPYC), summing to 3.4 min.", "r²SCAN single point, 5 runs (cell with vacuum): from 6 s (33 atoms, 24 k-points) to 95 s (99 atoms, 8 k-points) on 16 vCPUs (AMD EPYC), summing to 2.8 min.", "r²SCAN single point with band energies, 3 runs (cell with vacuum): from 11 s (33 atoms, 24 k-points, bands at 33 k-points) to 4.2 min (99 atoms, 8 k-points, bands at 22 k-points) on 16 vCPUs, summing to 5.5 min.", "r²SCAN single point with band energies, 2 runs (11 atoms, bands at 1 k-point): 3 s (48 k-points) and 9 s (72 k-points) on 4 vCPUs (AMD EPYC).", "HSE06 single point with band energies (11 atoms, 72 k-points, bands at 3 k-points): 27 s on 16 vCPUs (AMD EPYC).", "HSE06 single point, 3 runs (cell with vacuum): from 37 s (22 atoms, 12 k-points) to 3.8 min (66 atoms, 3 k-points) on 16 vCPUs (AMD EPYC), summing to 6.4 min.", "Together these used 9.9 vCPU-hours.", "These runs were for 3 cuts of its faces together."]}}